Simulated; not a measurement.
{"material": "amorphous Si₃N₄", "defect": "W in place of Si", "method": "These results are calculated by density functional theory, in the hybrid HSE06 unless a key names another functional. The film is modelled by 6 periodic cells, with no surface, which were chosen from 32 for a low energy, a wide gap and few dangling bonds. First learned NEP potentials quenched them from the melt at about 20 K/ps and a chosen density, with springs against gas molecules, and the learned PET-MAD-S 1.6 annealed those. r²SCAN then aged each by keeping whichever of over 100 local disturbances lowered it, and r²SCAN+rVV10 relaxed it to zero stress. Plain r²SCAN then relaxed its atoms once more. Each site is a random Si atom of a cell. The film only relaxes about the defect, and isn't melted or annealed with it, so an impurity that was there during growth may be bonded otherwise. Our plane-wave PAW DFT code relaxed each charge at fixed volume and spin, first in r²SCAN (500 eV) from distorted starts and from the neighbouring charges' structures, and then in HSE06 (450 eV) from the best of those, at Γ. Spin–orbit coupling and zero-point motion are left out. Charged cells have Kumagai and Oba's correction, and vertical levels that of Gake et al., both in our own code, with the film's dielectric constants from perturbation theory in r²SCAN, at Γ in one to three of its cells.", "known_error": "In our tests, mostly on vacancies, H and main-group guests in oxides and nitrides, a site's thermodynamic level in HSE06 moved by 0.05 eV in VASP at the same structures (root mean square), by 0.2 in a cell four times as large, and by 0.2 with 60% more starts, which moved a mean of six sites by 0.1. Most hardly moved, and a few by 1 eV or more. Those starts moved HSE06's vertical levels by 0.4 eV, and formation energies in both HSE06 and r²SCAN by 0.2, apart from two sites in Si₃N₄. Where we compared them, HSE06's gaps of such cells lay from about 1.5 eV under measured ones (SiO₂ and AlN) to about 1 over (Nb₂O₅), so whether a level near an edge is in a real film's gap isn't settled.", "check_against_measurements": "We found no measured level of an identified defect in an amorphous nitride. In HSE06, eleven vertical levels in amorphous oxides were 0.9 eV from measured absorption, photoemission and detrapping energies (root mean square), which misses our bar of 0.6, though an absorption also has the attraction that these leave out. The error in a change was 1.2 eV, against 2.1 for predicting none. HSE06's thermodynamic levels in two silicate glasses failed against redox potentials in melts: under 80% of pairs were in order, and changes were worse than predicting none. A melt compensates each charge and these cells don't, and the errors follow the defect's charge, by about 1 eV for each unit.", "definitions": "A level is the Fermi level at which two relaxed charges are equal in energy, whatever barrier lies between them. A vertical level keeps the atoms of its first charge, and has no attraction between electron and hole. Each method's edges are its own highest filled and lowest empty levels of the same cell with nothing added. They can be tail states, and they and the film's own traps can lie on the miscoordinated atoms that a fast quench leaves. U is the level at which a charge gains an electron less that at which it loses one. It is given only at sites where every carrier is on or beside the defect, and the spin on the W changes in both steps with no bond between anions made or broken, so its mean needn't be the difference of the mean levels. A carrier counts as spread if under about half of it lies in a sphere of 15 atoms' volume. So small a cell can't hold a shallow, hydrogen-like state. A state with no unpaired electron is spin-restricted. Each method has its own state of each charge, which is the lowest that it found, except that one with a spread carrier has to be 0.7 eV lower to count, and one with a carrier trapped elsewhere 0.5 eV. Charges that weren't tried can be lower, as the film itself can trap further carriers. A bond is any contact within 0.45 Å of the covalent radii's sum that no third atom bridges at over 80°. Formation energies have the Fermi level at the method's own valence edge, and exchange atoms with bcc W and Si. They leave out what the glass itself gained, where undoing the defect shows a gain. If the W held all the change, its formal valence would be the charge plus 4. An atom's spin or share is that in its Voronoi cell.", "charges_tried": ["+2", "+1", "0", "−1"], "site": "3 of 6", "place_angstrom": [5.22, 0.94, 2.8], "bonds_of_the_Si_that_was_there_in_r2scan": "N at 1.71, N at 1.72, N at 1.74, N at 1.74 Å", "the_host_cells_atoms_by_number_of_bonds_in_r2scan": {"N": {"2": 2, "3": 58, "4": 4}, "Si": {"4": 46, "5": 2}}, "structure_before_relaxing_made_from_the_r2scan_host": {"lattice_angstrom": [[10.363, -0.041, -0.136], [-0.044, 10.863, -0.003], [-0.137, -0.004, 10.615]], "positions_angstrom": {"N1": [3.04, 2.51, 8.43], "N2": [-0.09, 9.05, 1.24], "N3": [1.96, 9.87, 6.26], "N4": [-0.07, 11.38, 4.75], "N5": [0.28, 3.41, 8.57], "N6": [6.81, 1.57, 6.49], "N7": [0.49, 6.35, 8.91], "N8": [5.92, 7.85, 3.99], "N9": [4.31, 0.57, 6.84], "N10": [3.05, 3.86, 4.14], "N11": [4.93, 1.54, 4.39], "N12": [10.06, 4.34, 0.41], "N13": [9.51, 6.53, 1.94], "N14": [2.11, 1.58, 4.83], "N15": [7.26, 5.48, 0.38], "N16": [8.99, 7.84, 4.51], "N17": [4.69, 0.67, 9.92], "N18": [4.78, 9.0, 10.05], "N19": [0.64, 0.8, 7.42], "N20": [9.69, 5.72, 6.24], "N21": [2.15, 7.24, 5.91], "N22": [6.83, 2.34, 9.8], "N23": [4.6, 6.34, 0.4], "N24": [0.63, 3.12, 2.92], "N25": [9.13, 1.8, 0.97], "N26": [2.05, 4.66, 6.71], "N27": [8.69, 7.51, 9.84], "N28": [7.23, 5.23, 6.66], "N29": [8.1, 3.93, 2.38], "N30": [4.66, 8.51, 6.81], "N31": [4.69, 3.41, 6.43], "N32": [3.4, 6.92, 8.5], "N33": [0.88, 5.75, 4.14], "N34": [4.54, 5.79, 5.53], "N35": [4.69, 3.61, 0.44], "N36": [1.81, 2.39, 0.62], "N37": [10.05, 8.76, 7.19], "N38": [7.55, 8.2, 1.79], "N39": [2.55, 10.18, 0.77], "N40": [6.65, 3.65, 4.76], "N41": [8.69, -0.62, 2.88], "N42": [6.31, 1.79, 1.8], "N43": [3.6, 1.41, 2.37], "N44": [8.1, 1.71, 3.92], "N45": [7.56, 7.81, 6.54], "N46": [8.73, 0.95, 8.56], "N47": [0.87, 8.62, 3.64], "N48": [9.04, 2.95, 6.47], "N49": [3.75, 7.38, 2.89], "N50": [0.96, 0.48, 2.42], "N51": [7.62, 5.99, 4.08], "N52": [3.59, 9.48, 4.52], "N53": [2.67, 10.45, 8.66], "N54": [5.63, 10.14, 2.57], "N55": [8.56, 5.0, 8.76], "N56": [6.17, 7.05, 8.76], "N57": [2.23, 7.42, 0.35], "N58": [7.39, 10.55, 0.2], "N59": [5.56, 5.2, 2.7], "N60": [2.22, 4.71, 9.71], "N61": [8.18, 10.38, 5.86], "N62": [0.71, 9.08, 9.41], "N63": [2.53, 4.99, 1.76], "N64": [6.62, 9.94, 8.14], "Si65": [9.86, 1.98, 7.73], "Si66": [3.51, 10.14, 10.1], "Si67": [7.54, 6.21, 9.46], "Si68": [3.42, 2.16, 3.93], "Si69": [7.61, 0.29, 7.33], "Si70": [-0.07, 7.1, 3.56], "Si71": [3.61, 1.02, 8.36], "Si72": [1.25, 0.56, 5.87], "Si73": [4.93, 6.43, 3.76], "Si74": [6.28, 8.32, 7.52], "Si75": [5.98, 10.22, 9.72], "Si76": [1.0, 5.84, 5.91], "Si77": [3.81, 9.92, 6.21], "Si78": [7.52, 7.58, 3.44], "Si79": [2.05, 8.69, 4.9], "Si80": [8.7, 0.21, 4.36], "Si81": [7.75, 2.52, 5.39], "Si82": [1.98, 3.71, 8.28], "Si83": [2.07, 6.41, 9.5], "Si84": [8.74, 4.54, 7.14], "Si85": [10.15, 4.77, 9.37], "Si86": [2.92, 3.82, 0.46], "Si87": [9.01, 7.86, 0.9], "Si88": [2.27, 0.89, 1.43], "Si89": [0.0, 9.91, 2.71], "Si90": [6.99, 4.6, 3.44], "Si91": [5.61, 5.08, 0.93], "Si92": [0.8, 1.6, 3.7], "Si93": [5.21, 1.77, 6.05], "Si94": [1.71, 4.5, 3.22], "Si95": [7.26, 9.9, 1.81], "Si96": [1.07, 9.98, 7.97], "Si97": [3.63, 7.11, 6.8], "Si98": [0.2, 2.86, 1.2], "Si99": [5.88, 4.57, 6.0], "Si100": [3.42, 4.32, 5.73], "Si101": [7.94, 2.22, 2.23], "Si102": [5.66, 2.2, 0.15], "Si103": [3.22, 6.58, 1.46], "Si104": [8.75, 5.05, 1.27], "Si105": [8.83, 8.81, 6.04], "Si106": [4.71, 7.31, 9.63], "Si107": [1.38, 8.93, 0.37], "Si108": [10.0, 7.84, 8.69], "Si109": [8.15, 6.4, 5.68], "Si110": [8.03, 1.26, 10.16], "Si111": [4.7, 8.87, 3.36], "W112": [5.22, 0.94, 2.8]}}, "gap_in_hse06_ev": 4.19, "gap_in_r2scan_ev": 3.3, "levels": [{"charges": "+2/+1", "above_valence_edge_in_hse06_ev": 0.61, "below_conduction_edge_in_hse06_ev": 3.57, "above_valence_edge_in_r2scan_ev": 0.17}, {"charges": "+1/0", "above_valence_edge_in_hse06_ev": 1.92, "below_conduction_edge_in_hse06_ev": 2.26, "above_valence_edge_in_r2scan_ev": 1.42}, {"charges": "0/−1", "above_valence_edge_in_hse06_ev": 2.38, "below_conduction_edge_in_hse06_ev": 1.8, "above_valence_edge_in_r2scan_ev": 1.61}], "vertical_levels": [{"from_charge": "+2", "to_charge": "+1", "above_valence_edge_in_hse06_ev": 1.33, "below_conduction_edge_in_hse06_ev": 2.85}, {"from_charge": "+1", "to_charge": "+2", "above_valence_edge_in_hse06_ev": -0.1, "below_conduction_edge_in_hse06_ev": 4.29, "notes_on_hse06": ["Here it lies within the valence band."]}, {"from_charge": "+1", "to_charge": "0", "above_valence_edge_in_hse06_ev": 2.72, "below_conduction_edge_in_hse06_ev": 1.46}, {"from_charge": "0", "to_charge": "+1", "above_valence_edge_in_hse06_ev": 1.04, "below_conduction_edge_in_hse06_ev": 3.14}, {"from_charge": "0", "to_charge": "−1", "above_valence_edge_in_hse06_ev": 4.0, "below_conduction_edge_in_hse06_ev": 0.19}, {"from_charge": "−1", "to_charge": "0", "above_valence_edge_in_hse06_ev": 0.97, "below_conduction_edge_in_hse06_ev": 3.22}], "u_by_charge_in_hse06_ev": {"+1": 1.31, "0": 0.46}, "states_in_hse06": [{"charge": "+2", "unpaired_electrons": 0, "lowest_of_the_charges_tried_at_fermi_levels": "below 0.61 eV", "formation_energy_in_r2scan_ev": 3.09, "correction_included_in_hse06_ev": 1.26, "bonds_of_the_added_W": "N at 1.82, N at 1.85, N at 1.85, N at 1.88 Å", "other_minima": [{"uncorrected_energy_over_this_in_hse06_ev": 0.61, "unpaired_electrons": 2, "carriers": "some trapped elsewhere in the film"}], "unpaired_electrons_tried_in_either_method": [0, 2], "starts": {"HSE06": 2, "r²SCAN": 14}, "largest_force_ev_per_angstrom": 0.018, "relaxed_positions_of_atoms_that_moved_over_0.15_angstrom": {"N11": [4.88, 1.65, 4.51], "N44": [7.91, 1.64, 3.88], "Si93": [5.18, 1.85, 6.21], "Si102": [5.6, 2.23, -0.03]}}, {"charge": "+1", "unpaired_electrons": 1, "carriers": "on or beside the defect", "lowest_of_the_charges_tried_at_fermi_levels": "above 0.61 eV and below 1.92 eV", "formation_energy_in_r2scan_ev": 3.26, "correction_included_in_hse06_ev": 0.41, "bonds_of_the_added_W": "N at 1.84, N at 1.90, N at 1.91, N at 1.91 Å", "atoms_with_most_spin": [{"atom": "W112", "spin": 0.72}], "unpaired_electrons_tried_in_either_method": [1], "starts": {"HSE06": 1, "r²SCAN": 9}, "largest_force_ev_per_angstrom": 0.013, "relaxed_positions_of_atoms_that_moved_over_0.15_angstrom": {"N11": [4.82, 1.64, 4.48], "N42": [6.38, 1.9, 1.69], "N43": [3.48, 1.49, 2.43], "N54": [5.66, 9.96, 2.49], "Si102": [5.62, 2.23, 0.01]}}, {"charge": "0", "unpaired_electrons": 2, "carriers": "on or beside the defect", "lowest_of_the_charges_tried_at_fermi_levels": "above 1.92 eV and below 2.38 eV", "formation_energy_in_r2scan_ev": 4.69, "bonds_of_the_added_W": "N at 1.90, N at 1.91, N at 1.98, N at 2.08, N at 2.48 Å", "atoms_with_most_spin": [{"atom": "W112", "spin": 1.43}, {"atom": "N54", "spin": 0.11, "from_the_added_atom_angstrom": 2.0, "bonds": "Si at 1.73, Si at 1.76, W at 1.98 Å"}], "other_minima": [{"uncorrected_energy_over_this_in_hse06_ev": 0.17, "unpaired_electrons": 0}], "unpaired_electrons_tried_in_either_method": [0, 2], "starts": {"HSE06": 3, "r²SCAN": 13}, "largest_force_ev_per_angstrom": 0.012, "relaxed_positions_of_atoms_that_moved_over_0.15_angstrom": {"N4": [-0.19, 11.51, 4.75], "N11": [4.8, 1.71, 4.62], "N22": [6.77, 2.22, 9.63], "N31": [4.7, 3.52, 6.58], "N42": [6.38, 2.01, 1.62], "N44": [7.81, 1.6, 3.84], "N54": [5.67, 9.97, 2.48], "Si93": [5.14, 1.86, 6.25], "W112": [5.55, 1.01, 3.01]}}, {"charge": "−1", "unpaired_electrons": 1, "carriers": "on or beside the defect", "lowest_of_the_charges_tried_at_fermi_levels": "above 2.38 eV", "formation_energy_in_r2scan_ev": 6.29, "correction_included_in_hse06_ev": 0.02, "bonds_of_the_added_W": "N at 1.80, N at 1.95, N at 1.97, N at 2.22, Si at 2.56 Å", "atoms_with_most_spin": [{"atom": "W112", "spin": 0.77}], "other_minima": [{"uncorrected_energy_over_this_in_hse06_ev": 0.67, "unpaired_electrons": 3, "carriers": "some trapped elsewhere in the film"}], "unpaired_electrons_tried_in_either_method": [1, 3], "starts": {"HSE06": 2, "r²SCAN": 17}, "largest_force_ev_per_angstrom": 0.016, "relaxed_positions_of_atoms_that_moved_over_0.15_angstrom": {"N4": [-0.09, 11.62, 4.84], "N41": [8.94, -0.63, 2.92], "N42": [6.36, 1.91, 1.65], "N43": [3.61, 1.56, 2.3], "N49": [3.61, 7.2, 2.97], "N52": [3.51, 9.36, 4.62], "N54": [4.8, 9.89, 2.2], "Si89": [0.15, 9.87, 2.71], "Si95": [7.47, 10.08, 1.9], "Si111": [4.43, 8.73, 3.33], "W112": [5.54, 0.57, 2.8]}}]}